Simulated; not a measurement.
{"formula": "FrCl", "space_group": "Fm-3m", "property": "band gap", "method": {"name": "HSE06, without phonons or spin–orbit coupling, but for the values that name the coupling", "program": "dft"}, "notes": ["The change that spin–orbit coupling makes to the gap is from HSE06 made self-consistent with it.", "The remaining notes are on the crystal's structure and ground state.", "Nearly all the compounds of Fr from which the hull is built are copies of like elements' compounds, so a missing competing phase is likelier than usual."], "structure": {"cell": {"a": 7.069}, "sites": [["Fr", "4a", 0, 0, 0], ["Cl", "4b", 0.5, 0.5, 0.5]], "relaxed_in": "r²SCAN+rVV10", "starting_structure": "a guess, made by putting other elements into another crystal's structure, with its cell estimated from like compounds, by learned potentials and a fit to DFT's volumes"}, "values": {"band_gap_eV": 5.51, "gap_type": "indirect", "valence_top_at": "X", "conduction_bottom_at": "Γ", "least_direct_gap_eV": 5.75, "least_direct_gap_at": "Γ", "band_gap_with_spin_orbit_eV": 5.35, "least_direct_gap_with_spin_orbit_eV": 5.61}, "ground_state": {"method": "r²SCAN+rVV10", "program": "dft", "energy_above_hull_meV_per_atom": 48, "band_gap_eV": 4.72, "band_gap_with_spin_orbit_eV": 4.57, "magnetic_order": "none"}, "notes_on_the_results": {"notes": ["The remaining notes are on the crystal's structure and ground state.", "The crystal lies 48 meV per atom above another structure of this formula, one built by analogy with a form of CsCl, in space group Pm-3m."], "on_the_method": {"known_error": "In our tests on ten ionic halides to which it gave 4 to 6 eV, HSE06 was 1.1 to 2.6 eV narrower than the measured band gap."}}, "run_times": {"this_property": ["HSE06 single point (2 atoms, 4×4×4 k-mesh): 5 s on 16 vCPUs (Intel Xeon).", "HSE06+SOC single point (2 atoms, 4×4×4 k-mesh): 70 s on 16 vCPUs (Intel Xeon).", "Together these used 20 vCPU-minutes."]}}